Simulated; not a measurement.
{"formula": "Ca2NbVO6", "space_group": "P2_1/c", "property": "magnetic ground state among collinear orders", "method": {"name": "r²SCAN+U (U = 1 eV on V)", "program": "dft", "known_error": "On oxides and halides with a U in our tests, it told rightly whether a magnet has a net moment or is an antiferromagnet in 158 of 184, missed measured ordered moments by 0.3 μB on average, and gave an order to 10 of 11 that really have none. Its competing phases and elements may have used one too. Put on one zero, their energies agreed within 0.13 meV per atom in nine of ten, but about one magnetic run in fifty ended in another state."}, "notes": ["The moments are spins alone, and a site's is that within a sphere whose radius is about 0.4 of its atom's shortest bond.", "In our tests on oxides, the gap in r²SCAN with a U missed measured ones by 0.5 eV on average, and was about as often too wide as too narrow."], "caution": "Some of these results are doubtful; see the notes after them.", "values": {"magnetic_order": "antiferromagnetic", "kind_of_order_is_decided_in_this_method": true, "net_moment_μB_per_formula_unit": 0.0, "site_moments_μB": {"V": [1.47, -1.47]}, "list_of_orders": [{"order": "spins opposed in all of the V–V pairs at 5.44 Å, half at 5.47 Å and none at 5.56 Å", "energy_meV_per_magnetic_atom": -5.1}, {"order": "the ground state's order (spins opposed in all of the V–V pairs at 5.44 Å, half at 5.47 Å and all at 5.56 Å)", "energy_meV_per_magnetic_atom": -5.0}, {"order": "spins opposed in none of the V–V pairs at 5.44 Å, half at 5.47 Å and all at 5.56 Å", "energy_meV_per_magnetic_atom": -4.7}, {"order": "parallel spins", "energy_meV_per_magnetic_atom": 0}]}, "structure": {"cell": {"a": 5.44, "b": 5.563, "c": 9.417, "beta": 125.25}, "sites": [["Ca", "4e", 0.2631, 0.048, 0.751], ["Nb", "2a", 0, 0, 0], ["V", "2d", 0.5, 0, 0.5], ["O", "4e", 0.1634, 0.0255, 0.2507], ["O", "4e", 0.2477, 0.7129, 0.0479], ["O", "4e", 0.3393, 0.2073, 0.0446]], "relaxed_in": "r²SCAN+U (U = 1 eV on V)", "starting_structure": "a calculated one from the Alexandria database"}, "ground_state": {"method": "r²SCAN+U", "program": "dft", "energy_above_hull_meV_per_atom": 0}, "notes_on_the_results": {"notes": ["By their coarse meshes of k-points, the list's energies can be several meV off.", "Spins are opposed in all of the V–V pairs at 5.44 Å and in half at 5.47 Å. The spins form alternating (1 1 −1) layers, 3.9 Å apart.", "This is the lowest state found from nine collinear starts. The list's distances and energies, per V, are from rougher runs with fewer k-points, on the structure relaxed from parallel spins. With the full k-points, and relaxed only where that promised a gain, this state lies 5.0 meV per V below parallel spins. Relaxing this order promised next to no gain, so its structure is the one to which the parallel start relaxed. The order that is lowest in the list has no final run to set against this one, so the pattern of the opposed spins is in doubt. The list leaves out further states, from 0.0 up.", "The electrons with a U may settle in several states, and this is the lowest that a search found in this cell."]}}